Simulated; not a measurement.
{"material": "amorphous Ge₂₆Si₂₅Ag₁₂Se₃₇", "family": "infrared chalcogenide glasses", "design": {"base": "Se", "second": "Ge", "second_percent": 26, "third": "Ag", "third_percent": 12, "fourth": "Si", "fourth_percent": 25}, "nominal_atomic_percent": {"Ag": 12.0, "Ge": 26.0, "Se": 37.0, "Si": 25.0}, "method": "One cell of this glass, which learned potentials quenched from the melt and DFT then relaxed. One cell's values scatter about the glass's. The melts were cooled under a load, which was chosen to bring six trial glasses near their measured densities. So fast a quench leaves more disorder than a real glass has, and the composition may really crystallise or unmix. VASP then calculated the cells in r²SCAN+rVV10 at one k-point, without spin. A cell counts as relaxed if no force is over 0.15 eV/Å. A learned potential proposes how the ions follow a strain or a field, and directions in which it slides are pinned. That can leave one cell's modulus a fifth too high. The moduli are Voigt's averages, an upper bound. Neighbours are counted within 0.4 Å of the sum of their covalent radii but not across four-membered rings, and their means are over the atoms. The mean bond length averages each kind of bond's median. The formation energy is from the elements' crystals and molecules, whose runs had their own cutoff and k-meshes, with no correction. The electrons' responses are plain r²SCAN's. The spectrum is of independent electrons on a finer mesh, with the empty bands raised by HSE06's shift. Tauc's line is fitted where α is 100,000 to 400,000 per cm. The index is at 1550 nm, from that spectrum alone. The index leaves out the defects' absorption, below the Tauc gap or under 0.25 eV in r²SCAN. A nearly gapless cell's index can be a fifth from the others'.", "check_against_measurements": {"summary": "Against measurements on chalcogenide films and glasses, this method's mean error, and its root-mean-square error in a change, were: density 3% low and 4% (32 cases, and 1 with no value); Young's modulus 14% low and 20% (32 cases); index 7% high and 11% (18 cases); dielectric constant κ 4% high and 24% (8 cases, and 2 with no value); Tauc gap 22% low and 29% (27 cases). Over amorphous materials of all sorts, they were 1% high and 2% for 50 bond lengths, and 1% high and 13% for 53 coordination numbers. Between like materials the Tauc gap did no better than predicting no change. There were too few cases to judge dielectric constant κ. No formation energy or thermal conductivity was compared.", "properties": {"density": {"bar": "met", "least_change_taken_as_resolved": "10%"}, "Young's modulus": {"bar": "missed, with an error in a change of 20%, against a bar of 13% and 44% for predicting no change", "least_change_taken_as_resolved": "22%"}, "refractive index": {"bar": "missed, with an error in a change of 11%, against a bar of 3.5% and 22% for predicting no change", "least_change_taken_as_resolved": "13%"}, "mean bond length": {"bar": "missed, with an error in a change of 2.7% among films, against a bar of 2% and 22% for predicting no change", "least_change_taken_as_resolved": "4%"}, "mean coordination number": {"bar": "missed, with an error in a change of 13% (15% among films), against a bar of 10% and 69% for predicting no change", "least_change_taken_as_resolved": "17%"}}, "failed": {"Tauc gap, between like materials": "an error in a change of 29%, against a bar of 9% and 24% for predicting no change"}}, "doubts": ["Its gap in r²SCAN is under 0.25 eV on the spectrum's finer mesh, and defect levels often inflate such a cell's ε∞, which here is 12.9."], "atoms_in_the_cell": {"Ag": 12, "Ge": 26, "Se": 37, "Si": 25}, "density_g_per_cm3": 4.786, "youngs_modulus_gpa": 51.116, "mean_coordination": 3.74, "mean_bond_length_angstrom": 2.504, "formation_energy_ev_per_atom": -0.057, "refractive_index": 3.886, "tauc_gap_ev": 0.685, "bulk_modulus_gpa": 40.168, "shear_modulus_gpa": 19.844, "electronic_dielectric_constant": 12.877, "hse06_gap_between_levels_at_gamma_ev": 0.69, "failures": [], "structure_from_the_learned_potential": {"cubic_cell_side_angstrom": 13.294, "positions_angstrom": {"Ag": [[11.051, 9.441, 7.568], [2.352, 0.569, 10.46], [4.309, 2.496, 10.128], [9.471, 9.623, 1.316], [1.361, 12.122, 8.328], [4.425, 0.698, 12.416], [1.902, 6.959, 1.801], [1.047, 9.398, 9.743], [1.053, 4.314, 2.245], [5.4, 3.686, 4.197], [6.603, 10.223, 6.691], [8.706, 12.839, 9.029]], "Ge": [[0.796, 8.119, 7.602], [5.453, 3.108, 12.498], [4.172, 9.953, 7.288], [2.389, 8.193, 4.472], [0.565, 9.253, 12.701], [9.036, 4.527, 6.769], [3.604, 8.882, 2.349], [9.498, 7.169, 0.283], [5.722, 6.655, 8.129], [5.956, 8.661, 2.831], [11.676, 9.812, 11.769], [3.326, 4.225, 12.927], [12.513, 5.5, 9.672], [10.011, 8.026, 11.315], [7.147, 8.283, 0.694], [5.395, 2.912, 1.723], [5.811, 6.993, 12.352], [12.591, 0.114, 10.045], [8.12, 3.7, 4.603], [1.885, 7.571, 11.359], [1.322, 0.503, 4.962], [7.233, 1.283, 5.033], [3.461, 6.767, 13.108], [8.141, 9.382, 10.44], [7.301, 4.694, 8.516], [6.718, 12.606, 3.48]], "Se": [[9.286, 9.557, 3.916], [10.837, 7.186, 9.225], [1.509, 3.697, 11.428], [2.073, 2.489, 8.217], [9.143, 6.937, 6.393], [10.306, 3.515, 3.371], [10.192, 0.743, 10.83], [6.835, 10.678, 0.494], [3.422, 10.745, 9.581], [8.966, 0.176, 6.495], [0.549, 0.197, 12.284], [10.036, 13.17, 2.874], [6.513, 12.963, 10.696], [8.616, 10.255, 8.308], [11.524, 3.327, 9.459], [1.1, 11.858, 2.21], [12.736, 4.479, 6.047], [5.993, 8.211, 10.246], [13.099, 8.698, 1.654], [3.651, 11.528, 13.121], [12.173, 10.947, 9.708], [3.158, 7.741, 6.868], [1.856, 5.732, 4.363], [12.146, 10.921, 5.577], [2.962, 2.566, 1.41], [4.305, 12.81, 3.527], [6.713, 0.632, 1.354], [5.16, 12.81, 7.295], [11.531, 3.295, 13.139], [8.537, 4.648, 10.601], [11.509, 6.763, 3.73], [5.833, 6.56, 3.976], [3.969, 5.475, 9.484], [6.331, 2.465, 8.445], [2.466, 11.069, 5.899], [11.064, 11.381, 0.222], [0.081, 1.873, 3.256]], "Si": [[9.481, 12.728, 12.516], [7.063, 10.242, 4.294], [12.97, 12.975, 6.626], [2.645, 4.734, 7.762], [2.877, 2.205, 6.033], [1.324, 11.53, 13.222], [0.496, 5.733, 7.661], [3.306, 11.271, 2.142], [11.273, 1.485, 3.964], [3.464, 4.442, 5.55], [11.603, 6.961, 1.444], [8.297, 5.129, 0.878], [7.702, 11.34, 11.786], [7.783, 5.711, 3.157], [4.42, 12.879, 9.503], [5.258, 1.705, 6.489], [6.971, 4.877, 12.233], [9.014, 0.9, 1.059], [9.333, 7.218, 4.151], [9.667, 3.208, 1.109], [11.136, 3.363, 7.226], [12.794, 5.168, 0.559], [0.736, 9.546, 5.699], [11.067, 1.145, 6.285], [0.391, 5.706, 11.746]]}}, "structure_relaxed_by_dft": {"cubic_cell_side_angstrom": 13.317, "positions_angstrom": {"Ag": [[11.155, 9.453, 7.603], [2.399, 0.589, 10.275], [4.779, 1.942, 10.392], [9.5, 9.829, 1.391], [1.293, 12.07, 8.271], [3.721, 0.951, 12.834], [1.546, 6.612, 1.816], [1.019, 9.294, 9.722], [0.763, 4.113, 2.374], [5.241, 3.8, 4.031], [6.695, 10.044, 6.716], [8.747, 12.883, 9.016]], "Ge": [[0.908, 8.068, 7.561], [5.425, 3.214, 12.458], [4.243, 9.953, 7.236], [2.365, 8.163, 4.295], [0.708, 9.27, 12.761], [8.988, 4.498, 6.768], [3.469, 8.988, 2.103], [9.484, 7.214, 0.344], [5.696, 6.836, 8.162], [5.828, 8.74, 2.795], [11.813, 9.823, 11.819], [3.325, 4.365, 12.933], [12.583, 5.527, 9.665], [10.104, 8.067, 11.385], [7.157, 8.318, 0.748], [5.511, 2.977, 1.619], [5.754, 7.099, 12.473], [12.59, 0.149, 10.019], [8.015, 3.702, 4.593], [1.996, 7.616, 11.423], [1.384, 0.346, 4.825], [7.197, 1.33, 5.098], [3.409, 6.87, 0.045], [8.218, 9.377, 10.476], [7.23, 4.8, 8.491], [6.695, 12.704, 3.542]], "Se": [[9.216, 9.531, 3.963], [10.886, 7.201, 9.264], [1.537, 3.755, 11.419], [2.046, 2.462, 8.237], [9.178, 6.925, 6.445], [10.277, 3.513, 3.398], [10.176, 0.787, 10.868], [6.992, 10.73, 0.57], [3.355, 10.809, 9.509], [8.983, 0.145, 6.481], [0.7, 0.194, 12.201], [9.997, 13.176, 2.904], [6.612, 12.906, 10.727], [8.676, 10.237, 8.314], [11.533, 3.368, 9.489], [1.175, 11.93, 2.171], [12.729, 4.422, 6.056], [6.002, 8.333, 10.331], [13.123, 8.727, 1.722], [3.772, 11.638, 13.159], [12.203, 10.965, 9.734], [3.245, 7.752, 6.673], [1.837, 5.65, 4.404], [12.209, 10.902, 5.586], [3.016, 2.702, 1.452], [4.33, 13.132, 3.573], [6.744, 0.635, 1.354], [5.378, 12.771, 7.325], [11.591, 3.291, 13.155], [8.492, 4.771, 10.579], [11.484, 6.776, 3.781], [5.796, 6.596, 3.968], [3.973, 5.564, 9.511], [6.319, 2.51, 8.403], [2.529, 11.05, 5.828], [11.19, 11.42, 0.234], [0.003, 1.741, 3.156]], "Si": [[9.568, 12.739, 12.535], [6.97, 10.238, 4.312], [13.034, 13.006, 6.595], [2.684, 4.687, 7.825], [2.809, 2.068, 6.054], [1.464, 11.56, 13.23], [0.535, 5.701, 7.626], [3.44, 11.421, 2.232], [11.259, 1.482, 3.98], [3.433, 4.314, 5.584], [11.601, 7.013, 1.49], [8.308, 5.118, 0.853], [7.812, 11.323, 11.834], [7.73, 5.695, 3.16], [4.537, 12.831, 9.499], [5.191, 1.634, 6.523], [6.933, 4.994, 12.239], [9.051, 0.892, 1.055], [9.294, 7.187, 4.192], [9.727, 3.217, 1.101], [11.122, 3.334, 7.247], [12.79, 5.231, 0.54], [0.788, 9.509, 5.667], [11.096, 1.114, 6.3], [0.434, 5.766, 11.761]]}}, "run_times": ["melt and quench on the learned potential PET-MAD-S 1.6 (with VASP's single points, to correct its pressure), 6 runs (100 atoms): 5,551 to 8,156 s each on 4 vCPUs (AMD EPYC).", "r²SCAN+rVV10 relaxation in VASP, 6 runs (100 atoms): 477 to 1,130 s each on 16 vCPUs (AMD EPYC).", "r²SCAN response to a field in VASP, with no result, 3 runs: 96 to 108 s each on 16 vCPUs (AMD EPYC, Intel Xeon).", "r²SCAN+rVV10 elastic constants in VASP, 6 runs (100 atoms): 584 to 996 s each on 16 vCPUs (AMD EPYC, Intel Xeon).", "HSE06 levels in VASP, 4 runs (100 atoms): 170 to 299 s each on 16 vCPUs (AMD EPYC).", "r²SCAN optical spectrum in VASP, 4 runs (100 atoms): 407 to 754 s each on 16 vCPUs (AMD EPYC).", "r²SCAN response to a field in VASP (100 atoms): 4,167 s on 16 vCPUs (AMD EPYC).", "r²SCAN+rVV10 force constants in VASP (100 atoms): 693 s on 16 vCPUs (AMD EPYC)."]}